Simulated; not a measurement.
{"formula": "Sc2Pd4InSn", "space_group": "R-3m", "property": "electric field gradients and quadrupole couplings", "method": {"name": "r²SCAN", "program": "our DFT code", "known_error": "In our tests on 74 crystals, 83 quadrupole couplings of various elements lay typically 10% from the measured ones, and within 25% four times in five, though small ones can be far off."}, "notes": ["The gradients are for atoms at rest. Vzz is the tensor's principal value of largest size. A coupling is the size of eQVzz/h, for the isotope's tabulated quadrupole moment Q (Stone, IAEA, INDC(NDS)-0833, 2021). A site's number counts its element's sites in the structure's order.", "Spin–orbit coupling is left out, which can move the gradients at and beside In and Sn. In our tests it moved some heavy elements' by next to nothing, and Bi's in Bi₂Se₃ by over half."], "caution": "Some of these results are doubtful; see the notes after them.", "values": {"sites": {"Sc": {"Vzz_1e21_V_per_m2": 0.0}, "Pd1": {"Vzz_1e21_V_per_m2": 0.25, "asymmetry": 0.0, "isotope": "105Pd", "quadrupole_coupling_size_MHz": 3.95, "highest_NQR_line_MHz": 1.19}, "Pd2": {"Vzz_1e21_V_per_m2": -0.57, "asymmetry": 0.0, "isotope": "105Pd", "quadrupole_coupling_size_MHz": 9.03, "highest_NQR_line_MHz": 2.71}, "In": {"Vzz_1e21_V_per_m2": -0.33, "asymmetry": 0.0, "Vzz_axis": "along c (towards a neighbouring Pd)", "isotope": "115In", "quadrupole_coupling_size_MHz": 6.14, "highest_NQR_line_MHz": 1.02}, "Sn": {"Vzz_1e21_V_per_m2": 0.18, "asymmetry": 0.0}}}, "structure": {"cell": {"a": 4.619, "c": 22.645}, "sites": [["Sc", "6c", 0, 0, 0.2505], ["Pd", "6c", 0, 0, 0.1252], ["Pd", "6c", 0, 0, 0.3754], ["In", "3a", 0, 0, 0], ["Sn", "3b", 0, 0, 0.5]], "relaxed_in": "r²SCAN", "starting_structure": "a calculated one from the Alexandria database"}, "ground_state": {"method": "r²SCAN", "program": "our DFT code", "energy_above_hull_meV_per_atom": 0, "magnetic_order": "none"}, "notes_on_the_results": {"notes": ["By Löwdin's projections, In's p orbital along the axis of Vzz holds 0.88 electrons, and the two across it 0.87 each on average. These counts move charge from anions to cations, so they compare only between sites with like neighbours, and to about 0.03 electron. In our tests an imbalance of under 0.2 electron followed the gradient poorly.", "At Sc, Vzz is under 0.005 in size, and is counted as zero.", "The gradient at Pd1 and Pd2 is what is left of large parts that cancel. In our repeats of gradients over 0.3 × 10²¹ V/m² that passed our other checks, our DFT code's and VASP's sizes differed by over a quarter at 3 of 36 sites of Pd and 12 of 55 of Pt.", "At Pd1, Pd2 and Sn, a coarser mesh of k-points may change the gradient by up to a quarter, or by 0.04 × 10²¹ V/m² where it is small."]}, "run_times": {"this_property": ["Our DFT code, r²SCAN single point with electric field gradients (8 atoms, 2,916 k-points): 15 s on 16 vCPUs (AMD EPYC).", "Our DFT code, r²SCAN single point with electric field gradients (8 atoms, 1,372 k-points): 26 s on 4 vCPUs (AMD EPYC).", "Our DFT code, r²SCAN single point (8 atoms, 784 k-points): 25 s on 4 vCPUs (AMD EPYC).", "Together these used 7.4 vCPU-minutes."]}}